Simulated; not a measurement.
{"formula": "Sr2PdPtAl4", "space_group": "Amm2", "property": "plasma frequency and Fermi velocity", "method": {"name": "r²SCAN", "program": "The DFT code and BoltzTraP2 26.3.1", "known_error": "In our tests on 28 metals, its plasma frequencies missed the measured ones by 13% in the median and were mostly too high, most of all in the magnets Fe and FeSn, at 1.7 and 2.6 times the measured."}, "notes": ["BoltzTraP2 interpolated the bands from 1400 irreducible k-points. The sums over the Fermi surface are at 300 K, without spin–orbit coupling. The plasma frequency is Drude's, unscreened. All electrons are taken to have one mean free path λ, which isn't calculated. Correlations that make electrons heavier are left out."], "values": {"plasma_frequency_eV": 4.2, "rms_fermi_velocity_1e5_m_per_s": 5.75, "resistivity_times_mean_free_path_1e-16_ohm_m2": 17.2, "lowest_plasma_frequency_eV": 3.46, "highest_plasma_frequency_eV": 4.63, "resistivity_times_mean_free_path_along_best_axis_1e-16_ohm_m2": 14.8, "resistivity_times_mean_free_path_along_worst_axis_1e-16_ohm_m2": 22.4}, "structure": {"cell": {"a": 7.394, "b": 4.236, "c": 11.457}, "sites": [["Sr", "2a", 0, 0, 0], ["Sr", "2b", 0.5, 0, 0.0939], ["Pd", "2a", 0, 0, 0.2689], ["Pt", "2b", 0.5, 0, 0.8238], ["Al", "4c", 0.1897, 0, 0.7278], ["Al", "4c", 0.3127, 0, 0.3648]], "relaxed_in": "r²SCAN", "starting_structure": "a calculated one from the Open Quantum Materials Database"}, "ground_state": {"method": "r²SCAN", "program": "dft", "energy_above_hull_meV_per_atom": 3, "magnetic_order": "none"}, "notes_on_the_results": {"notes": ["The plasma frequency is 4.63 eV along b, 4.40 along a and 3.46 along c, with a root mean square of 4.20. On their own k-mesh, these sums have 0.46 states per eV and atom at the Fermi level.", "The resistivity times λ is 14.8 × 10⁻¹⁶ Ω m² along b, 16.0 along a and 22.4 along c, with a harmonic mean of 17.2."]}, "run_times": {"this_property": ["r²SCAN single point with band energies (8 atoms, 240 k-points, bands at 83 k-points): 30 s on 4 vCPUs (AMD EPYC).", "r²SCAN single point with band energies, 6 runs (8 atoms, 240 k-points): from 14 s (bands at 228 k-points) to 39 s (bands at 1,400 k-points) on 16 vCPUs (AMD EPYC), summing to 2.1 min.", "BoltzTraP2, band interpolation and Boltzmann transport, 4 runs (8 atoms, 5 bands): from 5 s (83 irreducible k-points) to 17 s (1,400 irreducible k-points) on 4 vCPUs (AMD EPYC), summing to 33 s.", "Together these used 38 vCPU-minutes."]}}